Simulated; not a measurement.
{"formula": "CuIrS2", "space_group": "C2/m", "property": "spin–orbit splittings at the band edges", "method": {"name": "r²SCAN with spin–orbit coupling", "program": "dft", "known_error": "In our tests on 11 semiconductors with no atom heavier than tellurium, r²SCAN's split-off energies were typically 5% under the measured ones (in Carrier and Wei, arXiv:cond-mat/0403409), while its gaps are usually too narrow, and its spin splittings have had only one test against measurement (Sakano et al., arXiv:1205.3005)."}, "notes": ["The bands, and so the gap, were made self-consistent with spin–orbit coupling, with no atom moved.", "The crystal has an inversion, which with time reversal keeps every level twofold, so no band's spins are split.", "Coordinates of k are in the reciprocal axes of the conventional cell.", "The remaining notes are on the crystal's structure and ground state.", "r²SCAN puts Cu's and Ag's filled d levels too high, so such a compound's gap is typically 0.6 to 1.1 eV too narrow, and can close."], "values": {"r²SCAN_gap_without_the_coupling_eV": 0.5, "r²SCAN_gap_with_the_coupling_eV": 0.53, "valence_top_at": "near k = (1, 0, −0.33)", "conduction_bottom_at": "near k = (0.29, 0.27, 0.17)", "valence_spin_splitting_meV": 0, "valence_spin_splitting_coefficient_α_eV_Å": 0, "conduction_spin_splitting_meV": 0, "conduction_spin_splitting_coefficient_α_eV_Å": 0}, "structure": {"cell": {"a": 12.203, "b": 3.566, "c": 6.3, "beta": 103.26}, "sites": [["Cu", "4i", 0.0248, 0, 0.2808], ["Ir", "4i", 0.2466, 0, 0.2446], ["S", "4i", 0.1547, 0, 0.8676], ["S", "4i", 0.3556, 0, 0.6094]], "relaxed_in": "r²SCAN", "starting_structure": "a calculated one from the Alexandria database"}, "ground_state": {"method": "r²SCAN", "program": "dft", "energy_above_hull_meV_per_atom": 79, "magnetic_order": "none"}, "notes_on_the_results": {"notes": ["Without the coupling, neither edge is a threefold level that lies clear of the other bands, so no split-off energy is given."]}, "run_times": {"this_property": ["r²SCAN+SOC single point with band energies (8 atoms, 135 k-points, with a search for the band edges over many further k-points): 16 s on 16 vCPUs (Intel Xeon)."]}}